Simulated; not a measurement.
{"formula": "MnFeRhSi", "space_group": "F-43m", "property": "Bader charges", "method": {"name": "r²SCAN, with Bader's analysis of the density", "program": "our DFT code", "known_error": "In our tests on over 100 crystals, our DFT code's and VASP's mean charges of an element differed by 0.01 e in the median, and by about 0.3 e at most, in perchlorates, where our DFT code's match a calculation with all the electrons."}, "notes": ["Sites are numbered by element in the order of the structure's list, and are given only where an element's atoms differ by 0.05 e or more.", "A range is over the atoms of one site, which the magnetic order or its distortion makes unlike.", "A Bader charge is not an oxidation state: in a salt it's usually smaller, and in an alloy it also counts how the atoms share the space.", "Our own script averages the atoms' charges, and gives any maximum of the density on a bond between two like atoms of a non-metal or metalloid to those atoms.", "Electrons between the atoms, as in an electride, count as an atom's unless the density has a maximum there.", "The remaining notes are on the crystal's structure and ground state.", "r²SCAN puts the magnetic metals Cr, Fe and Co too low in energy beside many of their compounds, so one that has been made can seem unstable, most of all where that element is among its competing phases.", "r²SCAN can give a metal moments that are too large, or that the real one lacks, and can choose the wrong order."], "caution": "The crystal's structure or ground state is in some doubt; see the notes after the results.", "values": {"mean_charges_e": {"Mn": 0.72, "Fe": 0.0, "Rh": -1.0, "Si": 0.28}, "charges_of_unlike_sites_e": {"Fe": {"from": -0.04, "to": 0.03}, "Si": {"from": 0.25, "to": 0.3}}, "mean_basin_volumes_Å3": {"Mn": 9.6, "Fe": 11.2, "Rh": 16.1, "Si": 11.8}}, "structure": {"cell": {"a": 5.8}, "sites": [["Mn", "4a", 0, 0, 0], ["Fe", "4c", 0.25, 0.25, 0.25], ["Rh", "4d", 0.75, 0.75, 0.75], ["Si", "4b", 0.5, 0.5, 0.5]], "relaxed_in": "r²SCAN", "starting_structure": "a calculated one from the Open Quantum Materials Database"}, "ground_state": {"method": "r²SCAN", "program": "our DFT code", "energy_above_hull_meV_per_atom": 120, "magnetic_order": "antiferromagnetic"}, "notes_on_the_results": {"notes": ["The remaining notes are on the crystal's structure and ground state.", "In its magnetic order, a distortion strains the crystal by up to 0.8% and shifts atoms by up to 0.09 Å, which is averaged out in the structure that is given."]}, "run_times": {"this_property": ["Our DFT code, r²SCAN single point with Bader charges (16 atoms, 1,024 k-points, spin-polarised): 87 s on 16 vCPUs (AMD EPYC)."]}}